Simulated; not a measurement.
{"series": "Loss of a proton from La(III) with 1 × L-tartrate, at a net charge of q", "what_changes": "the net charge q, by protons", "about": "These values are gathered from the members' own records, and the series may have further members that aren't given here. A pair of members is compared in the methods that have both. The methods disagree on it if two put it in opposite orders, each by more than any stated margin, and it's otherwise too close to tell if one is within that margin. Signs are counted likewise. A percentage is null where the mean size is within the margin. Agreement between methods doesn't show that they're right.", "quantities": [{"quantity": "pKa, with 12 outer waters", "methods_and_checks": ["Single points in def2-TZVPD and SMD water, with any CCSD(T) in a local approximation (DLPNO) and near its basis limit, on B3LYP-D4's structures and vibrations of the lowest forms that a learned potential proposed, at 25 °C. Any CCSD(T) has ωB97M-V's outer waters. All methods share their arrangements, which scatter by about 6 kJ/mol a solute, so small differences between members may be chance. Against 183 pKa values of complexes and oxoacids that were measured, or follow from measured constants, ωB97M-V's values with 12 outer waters were 1.6 powers of ten off on average (26% of their mean size), with a mean error of −0.3. The other methods' average misses were: PBE0-D3(BJ) 2.2, r²SCAN-D4 2.6, CCSD(T) 2.1 (on 81). Between like-charged cases that differ only in the ion or the ligand, the 1548 changes were off by 55% of their measured mean size, and 90% of the 1221 of a power of ten or more had the right sign. Within one oxidation state, the 563 changes were off by 80% of their measured mean size, and 85% of the 362 of a power of ten or more had the right sign. The check of ωB97M-V, whose marks were 2 powers of ten, 50% and 85%, was missed. "], "members": [{"member": "q = +2", "note": "[La(C₄H₅O₆)(H₂O)₈]²⁺ ⇌ [La(C₄H₄O₆)(H₂O)₇]⁺ + H₂O + H⁺.", "ωB97M-V": 2.0, "PBE0-D3(BJ)": 0.4, "r²SCAN-D4": 0.0}, {"member": "q = +1", "note": "[La(C₄H₄O₆)(H₂O)₇]⁺ ⇌ [La(C₄H₃O₆)(H₂O)₆] + H₂O + H⁺.", "ωB97M-V": 7.3, "PBE0-D3(BJ)": 4.8, "r²SCAN-D4": 5.0}], "agreement": {"margin": 0.5, "all methods": {"on_each_member's_sign": {"agree": 1, "disagree": 0, "too_close_to_tell": 1}, "on_each_pair's_order": {"agree": 1, "disagree": 0}}, "PBE0-D3(BJ) against ωB97M-V": {"on_each_member's_sign": {"agree": 1, "disagree": 0, "too_close_to_tell": 1}, "on_each_pair's_order": {"agree": 1, "disagree": 0}, "mean_difference": -2.05, "mean_absolute_difference_as_percent_of_the_mean_size": 44.1, "mean_absolute_difference_in_changes_between_members_as_percent_of_their_mean_size": 17.0}, "r²SCAN-D4 against ωB97M-V": {"on_each_member's_sign": {"agree": 1, "disagree": 0, "too_close_to_tell": 1}, "on_each_pair's_order": {"agree": 1, "disagree": 0}, "mean_difference": -2.15, "mean_absolute_difference_as_percent_of_the_mean_size": 46.2, "mean_absolute_difference_in_changes_between_members_as_percent_of_their_mean_size": 5.7}}}, {"quantity": "pKa, with no outer waters", "methods_and_checks": ["Single points in def2-TZVPD and SMD water, with any CCSD(T) in a local approximation (DLPNO) and near its basis limit, on B3LYP-D4's structures and vibrations of the lowest forms that a learned potential proposed, at 25 °C. Each species' form was chosen by ωB97M-V, allowing for outer waters, and so needn't be its lowest without them, or in another method. Against 184 pKa values of complexes and oxoacids that were measured, or follow from measured constants, ωB97M-V's values with no outer waters were 3.7 powers of ten off on average (61% of their mean size), with a mean error of −1.6. The other methods' average misses were: PBE0-D3(BJ) 3.7, r²SCAN-D4 3.6, LC-ωPBE-D3(BJ) 3.8, CCSD(T) 4.3 (on 98). Between like-charged cases that differ only in the ion or the ligand, the 1583 changes were off by 91% of their measured mean size, and 87% of the 1256 of a power of ten or more had the right sign. Within one oxidation state, the 564 changes were off by 118% of their measured mean size, and 85% of the 363 of a power of ten or more had the right sign. The check of ωB97M-V, whose marks were 2 powers of ten, 50% and 85%, was missed. "], "members": [{"member": "q = +2", "note": "[La(C₄H₅O₆)(H₂O)₇]²⁺ ⇌ [La(C₄H₄O₆)(H₂O)₇]⁺ + H⁺.", "ωB97M-V": -2.2, "PBE0-D3(BJ)": 1.4, "r²SCAN-D4": -0.9, "LC-ωPBE-D3(BJ)": 1.2}, {"member": "q = +1", "note": "[La(C₄H₄O₆)(H₂O)₇]⁺ ⇌ [La(C₄H₃O₆)(H₂O)₆] + H₂O + H⁺.", "ωB97M-V": 9.8, "PBE0-D3(BJ)": 11.8, "r²SCAN-D4": 11.2, "LC-ωPBE-D3(BJ)": 11.5}], "agreement": {"margin": 0.5, "all methods": {"on_each_member's_sign": {"agree": 1, "disagree": 1}, "on_each_pair's_order": {"agree": 1, "disagree": 0}}, "PBE0-D3(BJ) against ωB97M-V": {"on_each_member's_sign": {"agree": 1, "disagree": 1}, "on_each_pair's_order": {"agree": 1, "disagree": 0}, "mean_difference": 2.8, "mean_absolute_difference_as_percent_of_the_mean_size": 46.7, "mean_absolute_difference_in_changes_between_members_as_percent_of_their_mean_size": 13.3}, "r²SCAN-D4 against ωB97M-V": {"on_each_member's_sign": {"agree": 2, "disagree": 0}, "on_each_pair's_order": {"agree": 1, "disagree": 0}, "mean_difference": 1.35, "mean_absolute_difference_as_percent_of_the_mean_size": 22.5, "mean_absolute_difference_in_changes_between_members_as_percent_of_their_mean_size": 0.8}, "LC-ωPBE-D3(BJ) against ωB97M-V": {"on_each_member's_sign": {"agree": 1, "disagree": 1}, "on_each_pair's_order": {"agree": 1, "disagree": 0}, "mean_difference": 2.55, "mean_absolute_difference_as_percent_of_the_mean_size": 42.5, "mean_absolute_difference_in_changes_between_members_as_percent_of_their_mean_size": 14.2}}}]}